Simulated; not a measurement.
{"step": "CHCHCHCHCO* → CCHCHCHCO* + H*", "face": "Co(0001)", "about": "Part of a network of reactions for the thermal atomic layer deposition of Co on itself. The slab was cut from the crystal at rev-vdW-DF2's lattice (a = 2.478, c = 4.003 Å), and is 6.0 Å thick, with its lowest 50% of atoms held. It's a magnet in rev-vdW-DF2, with up to 1.7 μB on an atom, and the learned potentials that proposed its structures take no spin. In rev-vdW-DF2's tests of this slab with Cl, CO and an adatom, a finer k-mesh than the energies' moved an energy of adsorption by up to 0.02 eV (1.2%), a wider cell (where the site was the same) by 0.01 eV (0.7%), and more held layers by 0.02 eV (0.9%), where the percentages are of those energies' mean size. r²SCAN+rVV10 makes the clean slab a stronger magnet than rev-vdW-DF2 does (1.80 μB an atom against 1.67), and can stand apart on it: counted from CH₄ and H₂, it puts a C atom 0.67 eV higher, against at most 0.13 on the pure metals without spin.", "method": "Plane-wave PAW DFT in our DFT code. rev-vdW-DF2 made the structures and vibrations, from starts that learned potentials proposed, and r²SCAN+rVV10, optB88-vdW and RPBE are single points on those structures. optB88-vdW is close kin to rev-vdW-DF2, so their agreement shows little, and RPBE has no dispersion, so it binds large fragments too weakly. A star marks what is adsorbed. Each fragment is alone in its cell on a clean face, where a film that grows is crowded and rough. Energies are electronic, with no zero-point energy unless they say so. The slab is Co64, with its lowest 32 atoms held, in a cell of 0.85 nm² by 22.5 Å, with a dipole correction. Its k-mesh is 2×2 shifted for structures and 3×3 shifted for energies, which are extrapolated from a Gaussian smearing of 0.2 eV. Each energy had a search for lower electronic states. rev-vdW-DF2's also tested for a magnet, and the other methods have spin only where it found one. Wavenumbers are with the slab held still, so by the reduced mass the stretch of a bond to one of its atoms is too low, by up to about half where that atom is much the lighter. Reactants and products are each at their lowest found, and apart, from runs that aren't among those timed here. Atoms count as bonded within 1.22 times the sum of their covalent radii plus 0.1 Å, and hollows of different stacking aren't told apart.", "search": "The learned potential PET-MAD began 18 scans and 40 guesses with the bonds half made, and refined the lowest, which it also tried at 24 other places. Another learned potential climbed from 32 copies of the lowest tops. DFT tried 4 of the lowest paths, and a lower one may exist. Moves between sites and conformers are taken to be faster than the step. One calculator jumped between all these structures, which is the likely cause of any warning on its trajectory's energy.", "known_errors": ["Against 15 barriers of small molecules on Ru, Rh, Ir and NiAl, derived from measurements (three are those of functionals that match molecular beams, one of them RPBE), the mean absolute error was 0.41 eV (46% of the mean size) in rev-vdW-DF2, 0.50 (55%) in r²SCAN+rVV10, 0.35 (39%) in optB88-vdW and 0.16 (18%) in RPBE. On average rev-vdW-DF2 put the 7 from the gas 0.56 eV (77%) too low, the 5 splittings on the surface 0.29 eV (31%) too low and the 3 recombinations 0.28 eV (22%) too high. In rev-vdW-DF2, 29 differences between them of over 0.2 eV (0.87 on average) were 58% off, and 86% had the right sign. So rev-vdW-DF2 missed our pass mark (0.2 eV and 25%, with differences under 50% off and 85% right in sign). RPBE met it. Trends between faces are barely tested. No measured case had a halogen, a precursor or a large ligand, or was on Mo or a silicide.", "A random 162 steps were searched again on PET-MAD alone, about three times as hard and from another seed. In rev-vdW-DF2 its top was over 0.1 eV lower (about 14% of a typical barrier) in 24, and that much higher in 11. Only 10 of the lower ones were converged saddles that lead to the products, and those were at most 0.5 eV lower.", "As a test of the program alone, VASP made r²SCAN+rVV10 single points on the same structures for 1099 steps of smaller fragments without spin. Its barriers differed from our DFT code's by a mean 0.004 eV (0.6% of their mean size), and by at most 0.03."], "outcome": "The top is a saddle that was converged on DFT's forces, with a negative curvature along its mode. DFT relaxations from its two sides gave the structures before and after it. Those could stop at 0.05 eV/Å, so either may be a shelf and no true minimum.", "top_above_the_reactants_eV": {"rev-vdW-DF2": 0.39, "r²SCAN+rVV10": 0.56, "optB88-vdW": 0.42, "RPBE": 0.45, "range": "0.17 eV, 37% of their mean size (0.17 eV without RPBE)"}, "reaction_energy_eV": {"rev-vdW-DF2": -0.11, "r²SCAN+rVV10": -0.05, "optB88-vdW": -0.11, "RPBE": -0.08, "range": "0.06 eV, of values near zero (0.06 eV without RPBE)", "signs": "agree"}, "rates": {"about": "By transition-state theory, at kT/h over the highest in free energy of the top and the two sides, with no tunnelling, diffusion or count of equivalent paths. Where two fragments meet, a constant is per site, and is to be multiplied by both coverages. The adsorbate's atoms vibrate harmonically on a rigid slab, with imaginary modes and those under 50 cm⁻¹ raised to that, which understates the entropy of what is loosely bound.", "°C": [200, 300, 400], "forward": {"rev-vdW-DF2_zero_point_change_to_the_top_eV": -0.12, "rev-vdW-DF2_prefactor_over_the_top_at_300_°C_per_s": "1.3e+13", "log10_rate_constant_per_s": {"rev-vdW-DF2": [10.1, 10.7, 11.1], "r²SCAN+rVV10": [8.3, 9.2, 9.9], "optB88-vdW": [9.8, 10.5, 10.9], "RPBE": [9.4, 10.1, 10.6], "range": [1.8, 1.5, 1.2], "range_without_RPBE": [1.8, 1.5, 1.2]}}, "backward": {"rev-vdW-DF2_zero_point_change_to_the_top_eV": -0.04, "rev-vdW-DF2_prefactor_over_the_top_at_300_°C_per_s": "1.4e+13", "log10_rate_constant_per_s": {"rev-vdW-DF2": [8.1, 9.0, 9.7], "r²SCAN+rVV10": [7.0, 8.1, 8.9], "optB88-vdW": [7.8, 8.8, 9.5], "RPBE": [7.7, 8.7, 9.5], "range": [1.1, 0.9, 0.8], "range_without_RPBE": [1.1, 0.9, 0.8]}}}, "in_rev-vdW-DF2": {"apart": {"CHCHCHCHCO*": "C to 3 Co; C to 1 Co (×3); C to 2 Co; O to 2 Co", "CCHCHCHCO*": "C to 3 Co; C to 1 Co (×3); C to 2 Co; O to 2 Co", "H*": "H to 3 Co"}, "along_the_path": {"before": {"eV_against_the_top_on_the_structures_mesh": -0.38, "parting_C1–H2_Å": 1.14, "bonded": "C to 3 Co; C to 1 Co (×3); C to 2 Co; O to 2 Co"}, "top": {"eV_against_the_top_on_the_structures_mesh": 0.0, "parting_C1–H2_Å": 1.65, "bonded": "C to 3 Co; H to 1 Co; C to 1 Co (×3); C to 2 Co; O to 2 Co"}, "after": {"eV_against_the_top_on_the_structures_mesh": -0.51, "parting_C1–H2_Å": 2.85, "bonded": "C to 3 Co; H to 3 Co; C to 1 Co (×3); C to 2 Co; O to 2 Co"}}, "at_the_top": {"bonds_to_the_slab_Å": {"C1–Co(s)": [1.82, 1.88, 1.93], "H2–Co(s)": [1.52], "C3–Co(s)": [2.08], "C5–Co(s)": [2.28], "C7–Co(s)": [2.14], "C9–Co(s)": [1.87, 2.03], "O10–Co(s)": [2.11, 2.13]}, "own_bonds_Å": {"C1–C3": 1.41, "C3–C5": 1.45, "C5–C7": 1.42, "C7–C9": 1.45, "C9–O10": 1.32}, "bader_charge_e": -1.25, "bader_charges_e": {"C1": -0.44, "C3": -0.08, "C5": -0.08, "C7": -0.11, "C9": 0.4, "O10": -1.04}, "work_function_eV": {"clean": 5.21, "with_it": 4.53}, "d_band_centre_of_the_bonded_atoms_when_clean_eV": -1.39, "moment_of_the_cell_μB": {"clean": 106.89, "with_it": 103.32}, "largest_move_of_a_slab_atom_Å": 0.22, "wavenumbers_cm-1": "762i 118 168 183 259 286 307 323 395 446 478 541 561 579 759 767 773 884 954 1048 1130 1177 1217 1326 1360 1410 1843 3037 3050 3079", "structure_Å": "C1 0.00 0.00 1.22; H2 -1.27 -0.99 1.56; C3 1.10 -0.35 2.03; H4 1.14 -1.27 2.62; C5 2.13 0.65 2.27; H6 3.02 0.34 2.83; C7 1.88 2.04 2.16; H8 2.48 2.75 2.73; C9 0.68 2.50 1.49; O10 0.10 3.65 1.75; Co(s) -1.25 -0.68 0.07; Co(s) 1.32 -0.68 -0.02; Co(s) -0.03 1.50 0.08; Co(s) 2.58 1.51 0.21; Co(s) 1.27 3.71 -0.03; Co(s) -1.21 3.66 0.11"}}, "doubts": ["Some of these results are doubtful; see the notes after them."], "notes_on_the_results": {"doubts": ["CCHCHCHCO* changes the cell's moment by -3.4 μB in rev-vdW-DF2, but by -1.3 in r²SCAN+rVV10, so their magnetic states may differ."]}, "run_times": ["a search for a fragment's poses with the learned potential PET-MAD (74 atoms): 752 s on 16 vCPUs (AMD EPYC).", "a search for a step's saddles with the learned potential PET-MAD (74 atoms): 586 s on 16 vCPUs (AMD EPYC).", "rev-vdW-DF2 search for a saddle and its ends in our DFT code, with the learned potential PET-MAD choosing the steps, 2 runs (74 atoms): 668 to 1,458 s each on 16 vCPUs (AMD EPYC, Intel Xeon).", "rev-vdW-DF2 relaxation of a slab in our DFT code (64 atoms): 82 s on 16 vCPUs (Intel Xeon).", "rev-vdW-DF2 single point on a slab in our DFT code, with a search for lower electronic states, 3 runs (64 to 74 atoms): 138 to 294 s each on 16 vCPUs (AMD EPYC, Intel Xeon).", "r²SCAN+rVV10 single point on a slab in our DFT code, with a search for lower electronic states, 2 runs (64 to 74 atoms): 241 to 332 s each on 16 vCPUs (AMD EPYC).", "optB88-vdW single point on a slab in our DFT code, with a search for lower electronic states, 2 runs (64 to 74 atoms): 180 to 277 s each on 16 vCPUs (AMD EPYC, Intel Xeon).", "RPBE single point on a slab in our DFT code, with a search for lower electronic states, 2 runs (64 to 74 atoms): 124 s each on 16 vCPUs (AMD EPYC).", "searches for saddles and their ends with a learned potential, and not DFT (74 atoms): 8 s on one shared H100.", "rev-vdW-DF2 force constants of an adsorbate by finite differences in our DFT code, 2 runs (74 atoms): 528 to 1,234 s each on 16 vCPUs (AMD EPYC, Intel Xeon)."]}